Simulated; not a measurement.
{"formula": "SrSiTeO6", "space_group": "P-31c", "property": "band gap under pressure", "method": {"name": "r²SCAN, from cells of slightly less and more volume with the shape and atoms relaxed, at 0 K", "program": "dft", "known_error": "In our tests of r²SCAN on nine mostly stiff crystals without moments, the gap's dE/d ln V was on average 1.0 eV from the measured one and its dE/dP 7 meV per GPa, though a soft crystal's error per GPa can be many times that."}, "notes": ["The slopes leave out spin–orbit coupling, which can change them.", "The remaining notes are on the crystal's structure and ground state.", "The gap in r²SCAN is typically 20 to 30% too narrow, by our tests."], "values": {"gap_slope_with_pressure_meV_per_GPa": 48.8, "gap_slope_with_log_volume_eV": -5.47, "least_direct_gap_slope_with_log_volume_eV": -5.71, "hydrostatic_bulk_modulus_GPa": 112}, "structure": {"cell": {"a": 4.953, "c": 10.873}, "sites": [["Sr", "2b", 0, 0, 0], ["Si", "2c", "1/3", "2/3", 0.25], ["Te", "2d", "2/3", "1/3", 0.25], ["O", "12i", 0.0189, 0.3913, 0.1542]], "relaxed_in": "r²SCAN", "starting_structure": "a calculated one from the Alexandria database"}, "ground_state": {"method": "r²SCAN", "program": "dft", "energy_above_hull_meV_per_atom": 8, "band_gap_eV": 4.3, "band_gap_with_spin_orbit_eV": 4.3, "magnetic_order": "none"}, "notes_on_the_results": {"notes": ["With 2% less and more volume (steps of 0.02 in ln V), and the shape and atoms relaxed, the pressure changes by +2.35 and −2.14 GPa, which is a bulk modulus of 112 GPa. Each 1% of volume changes a by 0.19% and c by 0.62%.", "The r²SCAN gap changes by +110 meV when squeezed and by −109 meV when stretched, so dE/d ln V is −5.47 eV and dE/dP is 48.8 meV per GPa.", "The least direct gap changes by +115 meV when squeezed and by −114 meV when stretched, so its dE/d ln V is −5.71 eV and its dE/dP is 50.9 meV per GPa."]}, "run_times": {"this_property": ["r²SCAN relaxation in a fixed cell, 5 runs (18 atoms, 256 k-points): from 9 s (1 step) to 15 s (4 steps) on 16 vCPUs (AMD EPYC), summing to 60 s.", "r²SCAN single point with band energies, 3 runs (18 atoms, 48 k-points, bands at 30 k-points): 13 s each on 4 vCPUs (AMD EPYC), summing to 39 s.", "Together these used 19 vCPU-minutes."]}}